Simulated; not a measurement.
{"formula": "LaCuZnP2", "space_group": "P3m1", "property": "elastic stiffness", "method": {"name": "r²SCAN, from the stresses under strains of about 1% with the atoms relaxed, at 0 K", "program": "dft", "known_error": "In our tests of r²SCAN on semiconductors and insulators without moments, the bulk modulus was typically 6% from the measured one (167 crystals), and the shear modulus 4%, mostly too high (57)."}, "notes": ["The constants are the independent ones, in Voigt's notation, with x along a and y in the plane of a and b.", "The first three moduli are a polycrystal's, as Hill's means of Reuss's and Voigt's bounds, and they give the sound speeds and the Debye temperature. The hydrostatic bulk modulus is a single crystal's, in the limit of zero pressure. The minimum conductivity is Cahill's estimate of what vibrations alone would carry in the same solid fully disordered, at high temperature, and isn't the crystal's.", "An elastically stable crystal can still have unstable vibrations."], "caution": "Some of these results are doubtful; see the notes after them.", "values": {"bulk_modulus_GPa": 90.1, "shear_modulus_GPa": 40.0, "young_modulus_GPa": 104, "poisson_ratio": 0.31, "elastically_stable": true, "elastic_constants_GPa": {"C11": 172, "C12": 40.6, "C13": 52.2, "C33": 177, "C44": 21.2, "C14": 10.0}, "density_g_per_cm3": 5.66, "hydrostatic_bulk_modulus_GPa": 90.0, "bulk_modulus_bounds_GPa": [90.0, 90.2], "shear_modulus_bounds_GPa": [33.1, 46.8], "universal_anisotropy_index": 2.1, "bulk_over_shear_modulus": 2.25, "young_moduli_along_x_y_z_GPa": [146, 146, 151], "linear_compressibilities_along_x_y_z_per_TPa": [3.86, 3.86, 3.38], "longitudinal_sound_speed_km_per_s": 5.03, "transverse_sound_speed_km_per_s": 2.66, "mean_sound_speed_km_per_s": 2.97, "debye_temperature_K": 329, "minimum_lattice_thermal_conductivity_W_per_m_K": 0.8}, "structure": {"cell": {"a": 4.055, "c": 6.789}, "sites": [["La", "1a", 0, 0, 0], ["Cu", "1b", "1/3", "2/3", 0.349], ["Zn", "1c", "2/3", "1/3", 0.6084], ["P", "1b", "1/3", "2/3", 0.7153], ["P", "1c", "2/3", "1/3", 0.2556]], "relaxed_in": "r²SCAN", "starting_structure": "a calculated one from the Alexandria database"}, "ground_state": {"method": "r²SCAN", "program": "dft", "energy_above_hull_meV_per_atom": 0, "magnetic_order": "none"}, "notes_on_the_results": {"notes": ["The crystal is so anisotropic that its polycrystal's shear modulus, and what follows from that, is only a rough guide.", "The remaining notes are on the crystal's structure and ground state.", "In r²SCAN, a gap as narrow as this crystal's is often half the real one, or less."]}, "run_times": {"this_property": ["r²SCAN relaxation in a fixed cell for the elastic constants, 5 runs (5 atoms, 2,890 k-points): from 54 s (4 steps) to 3.1 min (5 steps) on 16 vCPUs (AMD EPYC), summing to 11 min.", "r²SCAN single point for the elastic constants (5 atoms, 2,890 k-points): 34 s on 4 vCPUs (AMD EPYC).", "Together these used 3.1 vCPU-hours."]}}